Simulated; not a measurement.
{"formula": "Mg4PdZn", "space_group": "I422", "property": "Bader charges", "method": {"name": "r²SCAN, with Bader's analysis of the density", "program": "our DFT code", "known_error": "In our tests on over 100 crystals, our DFT code's and VASP's mean charges of an element differed by 0.01 e in the median, and by about 0.3 e at most, in perchlorates, where our DFT code's match a calculation with all the electrons."}, "notes": ["A Bader charge is not an oxidation state: in a salt it's usually smaller, and in an alloy it also counts how the atoms share the space.", "Our own script averages the atoms' charges, and gives any maximum of the density on a bond between two like atoms of a non-metal or metalloid to those atoms.", "Electrons between the atoms, as in an electride, count as an atom's unless the density has a maximum there."], "structure": {"cell": {"a": 6.538, "c": 5.304}, "sites": [["Mg", "8j", 0.1668, 0.6668, 0.25], ["Pd", "2a", 0, 0, 0], ["Zn", "2b", 0, 0, 0.5]], "relaxed_in": "r²SCAN", "starting_structure": "a calculated one from the Alexandria database"}, "values": {"mean_charges_e": {"Mg": 1.27, "Pd": -3.03, "Zn": -2.04}, "mean_basin_volumes_Å3": {"Mg": 9.8, "Pd": 40.8, "Zn": 33.4}}, "ground_state": {"method": "r²SCAN", "program": "our DFT code", "energy_above_hull_meV_per_atom": 0, "magnetic_order": "none"}, "run_times": {"this_property": ["Our DFT code, r²SCAN single point with Bader charges (6 atoms, 768 k-points): 20 s on 4 vCPUs (AMD EPYC)."]}}